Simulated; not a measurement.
{"formula": "NaZnAsO4·2H2O", "space_group": "P-1", "property": "spin–orbit splittings at the band edges", "method": {"name": "r²SCAN with spin–orbit coupling", "program": "dft", "known_error": "In our tests on 11 semiconductors with no atom heavier than tellurium, r²SCAN's split-off energies were typically 5% under the measured ones (in Carrier and Wei, arXiv:cond-mat/0403409), while its gaps are usually too narrow, and its spin splittings have had only one test against measurement (Sakano et al., arXiv:1205.3005)."}, "notes": ["The bands, and so the gap, were made self-consistent with spin–orbit coupling, with no atom moved.", "The crystal has an inversion, which with time reversal keeps every level twofold, so no band's spins are split.", "Coordinates of k are in the reciprocal axes of the conventional cell.", "The remaining notes are on the crystal's structure and ground state.", "The gap in r²SCAN is typically 20 to 30% too narrow, by our tests."], "values": {"r²SCAN_gap_without_the_coupling_eV": 3.96, "r²SCAN_gap_with_the_coupling_eV": 3.96, "valence_top_at": "near k = (0.46, −0.25, 0.08)", "conduction_bottom_at": "Γ", "valence_spin_splitting_meV": 0, "valence_spin_splitting_coefficient_α_eV_Å": 0, "conduction_spin_splitting_meV": 0, "conduction_spin_splitting_coefficient_α_eV_Å": 0}, "structure": {"cell": {"a": 5.693, "b": 6.104, "c": 7.833, "alpha": 92.07, "beta": 92.41, "gamma": 91.27}, "sites": [["Na", "1a", 0, 0, 0], ["Na", "1e", 0.5, 0.5, 0], ["Zn", "2i", 0.1941, 0.2511, 0.6125], ["H", "2i", 0.0358, 0.4075, 0.1497], ["H", "2i", 0.2475, 0.2953, 0.2332], ["H", "2i", 0.3699, 0.89, 0.9696], ["H", "2i", 0.441, 0.8977, 0.1648], ["As", "2i", 0.3113, 0.7543, 0.6173], ["O", "2i", 0.1411, 0.7559, 0.4388], ["O", "2i", 0.1719, 0.322, 0.1203], ["O", "2i", 0.2541, 0.5347, 0.7393], ["O", "2i", 0.2706, 0.9855, 0.7445], ["O", "2i", 0.3357, 0.8252, 0.0777], ["O", "2i", 0.3992, 0.246, 0.4203]], "relaxed_in": "r²SCAN", "starting_structure": "a calculated one from the Materials Project"}, "ground_state": {"method": "r²SCAN", "program": "dft", "energy_above_hull_meV_per_atom": 28, "magnetic_order": "none"}, "notes_on_the_results": {"notes": ["Without the coupling, neither edge is a threefold level that lies clear of the other bands, so no split-off energy is given."]}, "run_times": {"this_property": ["r²SCAN+SOC single point with band energies (26 atoms, 36 k-points, with a search for the band edges over many further k-points): 21 s on 16 vCPUs (Intel Xeon)."]}}